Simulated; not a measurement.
{"formula": "Y4InS2", "space_group": "Cmcm", "property": "electric field gradients and quadrupole couplings", "method": {"name": "r²SCAN+rVV10", "program": "dft", "known_error": "In our tests on 74 crystals, 83 quadrupole couplings of various elements lay typically 10% from the measured ones, and within 25% four times in five, though small ones can be far off."}, "notes": ["The gradients are for atoms at rest. Vzz is the tensor's principal value of largest size. A coupling is the size of eQVzz/h, for the isotope's tabulated quadrupole moment Q (Stone, IAEA, INDC(NDS)-0833, 2021). A site's number counts its element's sites in the structure's order.", "Spin–orbit coupling is left out, which can move the gradients at and beside In. In our tests it moved some heavy elements' by next to nothing, and Bi's in Bi₂Se₃ by over half."], "caution": "Some of these results are doubtful; see the notes after them.", "values": {"sites": {"Y1": {"Vzz_1e21_V_per_m2": 2.56, "asymmetry": 0.19}, "Y2": {"Vzz_1e21_V_per_m2": -3.0, "asymmetry": 0.89}, "Y3": {"Vzz_1e21_V_per_m2": -3.46, "asymmetry": 0.07}, "In": {"Vzz_1e21_V_per_m2": 6.7, "asymmetry": 0.1, "Vzz_axis": "along a", "isotope": "115In", "quadrupole_coupling_size_MHz": 125, "highest_NQR_line_MHz": 20.8}, "S": {"Vzz_1e21_V_per_m2": -1.17, "asymmetry": 0.78, "isotope": "33S", "quadrupole_coupling_size_MHz": 1.97, "highest_NQR_line_MHz": 1.08}}}, "structure": {"cell": {"a": 3.939, "b": 13.114, "c": 13.488}, "sites": [["Y", "4a", 0, 0, 0], ["Y", "4c", 0, 0.4269, 0.25], ["Y", "8f", 0, 0.2663, 0.6158], ["In", "4c", 0, 0.1076, 0.25], ["S", "8f", 0, 0.3661, 0.0582]], "relaxed_in": "r²SCAN+rVV10", "starting_structure": "a calculated one from the Alexandria database"}, "ground_state": {"method": "r²SCAN+rVV10", "program": "dft", "energy_above_hull_meV_per_atom": 6, "magnetic_order": "none"}, "notes_on_the_results": {"notes": ["By Löwdin's projections, In's p orbital along the axis of Vzz holds 0.79 electrons, and the two across it 0.97 each on average. These counts move charge from anions to cations, so they compare only between sites with like neighbours, and to about 0.03 electron. In our tests an imbalance of under 0.2 electron followed the gradient poorly.", "At Y1, Y2, Y3 and S, a coarser mesh of k-points may change the gradient by up to a quarter, or by 0.04 × 10²¹ V/m² where it is small.", "Where the asymmetry is near 1, Vzz's sign and axis say little."]}, "run_times": {"this_property": ["r²SCAN+rVV10 single point with electric field gradients, 2 runs (14 atoms): 15 s (324 k-points) and 17 s (576 k-points) on 16 vCPUs (AMD EPYC).", "r²SCAN+rVV10 single point (14 atoms, 324 k-points, spin-polarised): 1.7 min on 16 vCPUs (AMD EPYC).", "Together these used 35 vCPU-minutes."]}}